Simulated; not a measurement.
{"formula": "PtCuAg2", "space_group": "Pmm2", "property": "optical response and colour of a metal", "method": {"name": "r²SCAN", "program": "dft", "known_error": "In our tests on 21 metals, its reflectance near 633 nm missed the measured one by 4 percentage points in the median, but by 19 to 28 in copper, TiN and AuAl₂, and in an earlier test by 38 in VN."}, "notes": ["The spectrum is that of independent particles, without local fields or spin–orbit coupling. The free electrons' damping isn't calculated, but taken as 0.1 eV. The transitions between bands are smeared by 0.1 eV, and their lifetimes, which would smooth peaks and dips, are left out.", "A reflectance is a flat surface's at normal incidence, and the colour is that of its mirror reflection in daylight. They and ε are means over polarisations. The film is free-standing and has that mean ε, and the sunlight is AM1.5G. The sphere is far smaller than the wavelength, and a value for a range is a mean over photon energy.", "r²SCAN puts the filled d bands of Cu and Ag too high, so any transitions from them begin too low, in a true metal by some tenths of an eV.", "The lowest plasmon is taken as the first energy at which ε₁ rises through zero with an ε₂ under 2, or under 5 if that zero is sharp."], "structure": {"cell": {"a": 2.832, "b": 3.749, "c": 5.788}, "sites": [["Pt", "1a", 0, 0, 0], ["Cu", "1d", 0.5, 0.5, 0.2121], ["Ag", "1a", 0, 0, 0.4698], ["Ag", "1d", 0.5, 0.5, 0.7339]], "relaxed_in": "r²SCAN", "starting_structure": "a calculated one from the Alexandria database"}, "values": {"unscreened_plasma_energy_of_free_electrons_eV": 6.23, "least_unscreened_plasma_energy_over_polarisations_eV": 5.65, "polarisation_of_plasmon_and_onset": "along a", "lowest_plasmon_eV": null, "interband_onset_eV": null, "reflectance_percent": {"450 nm": 55, "550 nm": 60, "633 nm": 63, "650 nm": 63}, "permittivity_at_633_nm": {"ε1": -7.3, "ε2": 18}, "interband_ε2": {"0.5 eV": 42, "0.75 eV": 37, "1 eV": 28, "1.25 eV": 22, "1.5 eV": 18, "2 eV": 17, "3 eV": 9.6, "5 eV": 4.8}, "plasmonic_quality_−ε1/ε2_at_633_nm": 0.41, "colour_CIELAB": {"L*": 82, "a*": 0, "b*": 5, "C*": 5}, "sunlight_absorbed_by_an_opaque_piece_percent": 33, "daylight_through_a_10_nm_film_percent": 28, "width_of_hyperbolic_range_eV": 0.0, "absorption_of_a_small_sphere_in_water_um2_per_um3": {"400 to 700 nm": 21, "700 to 1350 nm": 5.1}, "mean_interband_ε2_from_800_to_2500_nm": 29}, "ground_state": {"method": "r²SCAN", "program": "dft", "energy_above_hull_meV_per_atom": 83, "magnetic_order": "none"}, "notes_on_the_results": {"notes": ["The free electrons' plasma energy is 6.23 eV (6.6 along a, 6.4 along b and 5.7 along c). The plasmon is given for light polarised along a, where the crystal conducts best. That polarisation's ε₁ first rises through zero at 7.12 eV, but with an ε₂ of 2.9 that is too damped to count as a plasmon. With such a loss a zero counts only if its width is under a fifth of its energy, and this one's width is 4.04 eV. That polarisation has no plasmon up to 24 eV.", "For light polarised along a, the ε₂ of the transitions between bands is already over 1 at 0.3 eV, the lowest energy that is looked at, so no onset is given.", "At 633 nm, depending on the polarisation, it reflects 60% along a, 65% along b and 63% along c, a contrast of 5 points.", "The absorption of a small sphere of it in water has no strong, clear peak between 0.5 and 5 eV, but rises to 90 μm² per μm³ by 5 eV. The sphere's plasmon needs ε₁ near −3.5 and a small ε₂.", "From 5.93 eV to 7.38 eV, ε₁ is negative for one polarisation and positive for another. But to count as hyperbolic it has to be larger in size than ε₂ in both, and no such range is 0.05 eV wide. Within that stretch it comes nearest at 7.09 eV, where ε is −0.05 + 2.9i along a, 0.25 + 3.3i along b and −0.24 + 3.1i along c."]}, "run_times": {"this_property": ["r²SCAN single point with independent-particle optics (4 atoms, 972 k-points, 486-point k-mesh for the optics, 65 bands, k·p interpolation between the k-points): 92 s on 4 vCPUs (Intel Xeon)."]}}